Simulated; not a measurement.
{"step": "CH3CHCH2* → CH3CHCH* + H*", "face": "γ-TiAl(110)", "about": "Part of a network of reactions for the thermal atomic layer deposition of TiAl on itself. The slab was cut from the crystal at rev-vdW-DF2's lattice (a = 2.808, c = 4.064 Å), and is 8.4 Å thick, with its lowest 57% of atoms held and Al outermost. Its indices are those of the usual four-atom cell, whose a is √2 times that one. In rev-vdW-DF2 it had the lowest surface energy, by only 1 to 3%, of 8 endings of 5 low-index faces that aren't polar, each in its smallest cell, at chemical potentials midway between those of the film's equilibria with its two neighbouring solids. In rev-vdW-DF2's tests of this slab with Cl, CO and an adatom, a finer k-mesh than the energies' moved an energy of adsorption by up to 0.02 eV (1.3%), a wider cell (where the site was the same) by 0.02 eV (1.4%), and more held layers by 0.09 eV (6.0%), where the percentages are of those energies' mean size. The film is taken to be this form of the crystal, though it may grow in another, or be amorphous. The clean slab has no moment in rev-vdW-DF2, but r²SCAN+rVV10 has a magnetic state that is 5 meV an atom lower, which isn't used.", "method": "Plane-wave PAW DFT in our DFT code. rev-vdW-DF2 made the structures and vibrations, from starts that learned potentials proposed, and r²SCAN+rVV10, optB88-vdW and RPBE are single points on those structures. optB88-vdW is close kin to rev-vdW-DF2, so their agreement shows little, and RPBE has no dispersion, so it binds large fragments too weakly. A star marks what is adsorbed. Each fragment is alone in its cell on a clean face, where a film that grows is crowded and rough. Energies are electronic, with no zero-point energy unless they say so. The slab is Al48Ti36, with its lowest 48 atoms held, in a cell of 1.37 nm² by 25 Å, with a dipole correction. Its k-mesh is 2×2 shifted for structures and 3×3 for energies, which are extrapolated from a Gaussian smearing of 0.2 eV. Each energy had a search for lower electronic states. rev-vdW-DF2's also tested for a magnet, and the other methods have spin only where it found one. Wavenumbers are with the slab held still, so by the reduced mass the stretch of a bond to one of its atoms is too low, by up to about half where that atom is much the lighter. Reactants and products are each at their lowest found, and apart, from runs that aren't among those timed here. Free molecules and solids were relaxed in rev-vdW-DF2 too, in cells and meshes of their own, and each method has one cutoff for them and the slab. Atoms count as bonded within 1.22 times the sum of their covalent radii plus 0.1 Å, and hollows of different stacking aren't told apart.", "search": "The learned potential PET-MAD began 18 scans and 40 guesses with the bonds half made, and refined the lowest, which it also tried at 24 other places. Another learned potential climbed from 32 copies of the lowest tops. DFT tried 3 of the lowest paths, and a lower one may exist. Moves between sites and conformers are taken to be faster than the step. One calculator jumped between all these structures, which is the likely cause of any warning on its trajectory's energy.", "known_errors": ["Against 15 barriers of small molecules on Ru, Rh, Ir and NiAl, derived from measurements (three are those of functionals that match molecular beams, one of them RPBE), the mean absolute error was 0.41 eV (46% of the mean size) in rev-vdW-DF2, 0.50 (55%) in r²SCAN+rVV10, 0.35 (39%) in optB88-vdW and 0.16 (18%) in RPBE. On average rev-vdW-DF2 put the 7 from the gas 0.56 eV (77%) too low, the 5 splittings on the surface 0.29 eV (31%) too low and the 3 recombinations 0.28 eV (22%) too high. In rev-vdW-DF2, 29 differences between them of over 0.2 eV (0.87 on average) were 58% off, and 86% had the right sign. So rev-vdW-DF2 missed our pass mark (0.2 eV and 25%, with differences under 50% off and 85% right in sign). RPBE met it. Trends between faces are barely tested. No measured case had a halogen, a precursor or a large ligand, or was on Mo or a silicide.", "A random 162 steps were searched again on PET-MAD alone, about three times as hard and from another seed. In rev-vdW-DF2 its top was over 0.1 eV lower (about 14% of a typical barrier) in 24, and that much higher in 11. Only 10 of the lower ones were converged saddles that lead to the products, and those were at most 0.5 eV lower.", "As a test of the program alone, VASP made r²SCAN+rVV10 single points on the same structures for 1099 steps of smaller fragments without spin. Its barriers differed from our DFT code's by a mean 0.004 eV (0.6% of their mean size), and by at most 0.03."], "outcome": "The top is a saddle that was converged on DFT's forces, with a negative curvature along its mode. DFT relaxations from its two sides gave the structures before and after it. Those could stop at 0.05 eV/Å, so either may be a shelf and no true minimum.", "top_above_the_reactants_eV": {"rev-vdW-DF2": 0.52, "r²SCAN+rVV10": 0.53, "optB88-vdW": 0.65, "RPBE": 0.98, "range": "0.46 eV, 69% of their mean size (0.13 eV without RPBE)"}, "top_above_the_free_molecule_eV": {"rev-vdW-DF2": 0.11, "r²SCAN+rVV10": 0.08, "optB88-vdW": 0.2, "RPBE": 1.06, "range": "0.98 eV, 270% of their mean size (0.12 eV without RPBE)", "signs": "agree"}, "reaction_energy_eV": {"rev-vdW-DF2": -0.58, "r²SCAN+rVV10": -0.62, "optB88-vdW": -0.49, "RPBE": -0.07, "range": "0.55 eV, 125% of their mean size (0.13 eV without RPBE)", "signs": "agree"}, "rates": {"about": "By transition-state theory, at kT/h over the highest in free energy of the top and the two sides, with no tunnelling, diffusion or count of equivalent paths. Where two fragments meet, a constant is per site, and is to be multiplied by both coverages. The adsorbate's atoms vibrate harmonically on a rigid slab, with imaginary modes and those under 50 cm⁻¹ raised to that, which understates the entropy of what is loosely bound.", "°C": [200, 300, 400], "forward": {"rev-vdW-DF2_zero_point_change_to_the_top_eV": -0.22, "rev-vdW-DF2_prefactor_over_the_top_at_300_°C_per_s": "9.6e+10", "log10_rate_constant_per_s": {"rev-vdW-DF2": [7.8, 8.4, 8.8], "r²SCAN+rVV10": [7.7, 8.3, 8.7], "optB88-vdW": [6.4, 7.2, 7.8], "RPBE": [2.9, 4.3, 5.3], "range": [4.9, 4.1, 3.5], "range_without_RPBE": [1.4, 1.2, 1.0]}}, "backward": {"rev-vdW-DF2_zero_point_change_to_the_top_eV": -0.07, "rev-vdW-DF2_prefactor_over_the_top_at_300_°C_per_s": "1.0e+13", "log10_rate_constant_per_s": {"rev-vdW-DF2": [2.0, 4.0, 5.3], "r²SCAN+rVV10": [1.4, 3.5, 4.9], "optB88-vdW": [1.5, 3.6, 5.0], "RPBE": [2.4, 4.3, 5.7], "range": [1.0, 0.8, 0.8], "range_without_RPBE": [0.6, 0.5, 0.4]}}, "from_the_gas": {"about": "Of an ideal gas that is trapped at every collision, and then either leaves or takes this step, on 15 sites a nm².", "collisions_per_site_and_s_at_10_Pa": [12000.0, 11000.0, 10000.0], "log10_chance_per_collision": {"rev-vdW-DF2": [-4.2, -4.2, -4.1], "r²SCAN+rVV10": [-3.9, -3.9, -3.9], "optB88-vdW": [-5.1, -5.0, -4.8], "RPBE": [-14.3, -12.5, -11.3], "range": [10.4, 8.6, 7.4], "range_without_RPBE": [1.2, 1.1, 0.9]}}}, "in_rev-vdW-DF2": {"apart": {"CH3CHCH2*": "no bond to the slab", "CH3CHCH*": "C to 2 Al and 2 Ti; H to 1 Ti; C to 1 Al", "H*": "H to 1 Al and 2 Ti"}, "along_the_path": {"before": {"eV_against_the_top_on_the_structures_mesh": -0.25, "parting_C1–H3_Å": 1.16, "bonded": "C to 1 Al and 2 Ti; H to 1 Ti (×2); C to 1 Al"}, "top": {"eV_against_the_top_on_the_structures_mesh": 0.0, "parting_C1–H3_Å": 1.55, "bonded": "C to 1 Al and 2 Ti; H to 1 Ti (×2); C to 1 Al"}, "after": {"eV_against_the_top_on_the_structures_mesh": -1.12, "parting_C1–H3_Å": 2.88, "bonded": "C to 2 Al and 2 Ti; H to 1 Ti; H to 1 Al and 2 Ti; C to 1 Al"}}, "at_the_top": {"bonds_to_the_slab_Å": {"C1–Al(s)": [2.14], "C1–Ti(s)": [2.22, 2.25], "H2–Ti(s)": [1.94], "H3–Ti(s)": [1.88], "C4–Al(s)": [2.11]}, "own_bonds_Å": {"C1–H2": 1.16, "C1–C4": 1.46, "C4–H5": 1.1, "C4–C6": 1.51, "C6–H7": 1.1, "C6–H8": 1.11, "C6–H9": 1.1}, "bader_charge_e": -1.79, "bader_charges_e": {"C1": -0.9, "H2": -0.07, "H3": -0.44, "C4": -0.41, "H5": 0.01, "C6": 0.03, "H7": 0.01, "H8": -0.0, "H9": -0.01}, "work_function_eV": {"clean": 4.29, "with_it": 4.04}, "d_band_centre_of_the_bonded_atoms_when_clean_eV": 1.13, "largest_move_of_a_slab_atom_Å": 0.45, "wavenumbers_cm-1": "975i 94 128 180 238 289 340 457 532 588 658 759 890 1003 1044 1130 1283 1299 1353 1395 1425 1434 2225 2897 2945 2974 3002", "structure_Å": "C1 0.00 0.00 0.58; H2 0.48 -1.05 0.70; H3 0.99 1.20 0.52; C4 -0.73 0.18 1.84; H5 -0.81 1.22 2.18; C6 -0.60 -0.83 2.96; H7 -1.40 -0.71 3.70; H8 0.37 -0.73 3.48; H9 -0.65 -1.87 2.57; Ti(s) 0.24 -1.36 -1.20; Ti(s) 0.23 1.32 -1.19; Al(s) -2.12 -0.01 0.26"}}, "notes": ["No barrier was sought between the gas and its adsorbed state."], "run_times": ["a search for a fragment's poses with the learned potential PET-MAD (93 atoms): 416 s on 16 vCPUs (AMD EPYC).", "a search for a step's saddles with the learned potential PET-MAD (93 atoms): 618 s on 16 vCPUs (AMD EPYC).", "rev-vdW-DF2 search for a saddle and its ends in our DFT code, with the learned potential PET-MAD choosing the steps (93 atoms): 912 s on 16 vCPUs (Intel Xeon).", "rev-vdW-DF2 relaxation of a slab in our DFT code (84 atoms): 24 s on 16 vCPUs (AMD EPYC).", "rev-vdW-DF2 single point on a slab in our DFT code, with a search for lower electronic states, 3 runs (84 to 93 atoms): 22 to 422 s each on 16 vCPUs (AMD EPYC, Intel Xeon).", "r²SCAN+rVV10 single point on a slab in our DFT code, with a search for lower electronic states, 2 runs (84 to 93 atoms): 85 to 135 s each on 16 vCPUs (AMD EPYC).", "optB88-vdW single point on a slab in our DFT code, with a search for lower electronic states, 2 runs (84 to 93 atoms): 35 to 148 s each on 16 vCPUs (AMD EPYC, Intel Xeon).", "RPBE single point on a slab in our DFT code, with a search for lower electronic states, 2 runs (84 to 93 atoms): 26 to 136 s each on 16 vCPUs (AMD EPYC, Intel Xeon).", "searches for saddles and their ends with a learned potential, and not DFT (93 atoms): 25 s on one shared H100.", "rev-vdW-DF2 force constants of an adsorbate by finite differences in our DFT code, 2 runs (93 atoms): 447 to 624 s each on 16 vCPUs (AMD EPYC, Intel Xeon)."]}